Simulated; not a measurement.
{"material": "amorphous SiO₂/largely crystalline HfO₂ with an oxide layer of 50% Ba and 50% Po", "family": "dipole layers between amorphous silica and largely crystalline hafnia", "design": {"dopant": "Ba", "codopant": "Po", "share": 50}, "added_cations_1e14_per_cm2": {"Ba": 3.63, "Po": 3.63}, "method": "Learned potentials made this structure. NEP89 quenched the two films, and PET-MAD relaxed them, and then, with every mass set to 25 u, melted the middle of the stack at 5000 K, held it at 3200 K for 4.5 ps, cooled it to 1400 K in 9 ps and then to 100 K, and relaxed it. r²SCAN at 500 eV (PAW, Γ point, dipole correction) then relaxed it for up to 12 steps, towards 0.12 eV/Å. Atoms tagged 0 stayed where the potentials put them, and those tagged 2 moved as one body. The undoped stacks' and crystalline oxides' values were calculated beforehand in the DFT code, with the same PAW files. A threshold shift is the vacuum step of a blank, which is the same stack with a layer of HfO₂, less this stack's.", "check_against_measurements": "This method missed its check: for six elements, differences between mean shifts were 0.32 V off, where 0.25 was allowed and predicting no change gives 0.44. That supports a large change's direction, and not its size. The other quantities are unchecked. No measured shift was compared for Ba. No measured shift was compared for Po.", "limits": "There is no silicon channel, gate metal or fixed charge, and the layer was put at the interface by hand. The potentials have no explicit long-range electrostatics. PET-MAD's energies favour large dipoles more than r²SCAN's do, so it probably exaggerates differences between layers. The slab's free faces can set its gap. The melt's height is fixed by an assumed volume for each oxide, which the added thickness mostly repeats.", "note": "This is one small glass. Its step scatters from glass to glass by 0.6 to 1.2 V, depending on the layer, so only the mean of many is a prediction. A state's shares are as the DFT code divides it among the atoms, and another division would give other shares.", "zero_of_the_shifts": "The blank only adds HfO₂ to HfO₂, which should shift nothing, yet its vacuum step lies 0.26 ± 0.05 V from that of the stack with no layer, for an unknown cause. So the zero of these shifts is unsure by about that much, and those from the blank were mostly more negative than the measured ones.", "threshold_shift_of_all_cells_V": {"mean": -1.152, "standard_error": 0.073, "cells": 127, "mean_from_the_stack_with_no_layer": -0.888}, "r2SCAN": {"vacuum_step_hafnia_less_silica_eV": 0.923, "slab_gap_eV": 1.711, "highest_filled_state_shares": {"O": 0.94, "Si": 0.0, "Hf": 0.06, "Po": 0.0, "Ba": 0.0}, "lowest_empty_state_shares": {"O": 0.47, "Si": 0.03, "Hf": 0.0, "Po": 0.49, "Ba": 0.01}, "threshold_shift_V": -2.563, "largest_force_left_eV_per_angstrom": 1.792, "dopants": {"Ba": {"effective_coordination_number": 5.16, "oxygen_bond_angstrom": 2.686, "share_of_its_oxygens_on_Si": 0.5, "share_of_its_oxygens_on_Hf": 0.4}, "Po": {"effective_coordination_number": 3.54, "oxygen_bond_angstrom": 2.066, "share_of_its_oxygens_on_Si": 0.54, "share_of_its_oxygens_on_Hf": 0.15}}, "Si_O_Si_bridges": 41, "oxygens_on_one_Si": 14, "O_O_bonds": 0}, "HSE06_on_that_structure": {"vacuum_step_hafnia_less_silica_eV": 0.923, "slab_gap_eV": 2.65}, "structure_from_the_learned_potentials": {"cell_angstrom": [10.5, 10.5, 30.0], "elements": "O O Si O Si O Si O O O O Si O Si O O Si O O O O O O Si O O O O Si O O O Si Si Si O O Si O O Si O Si O O Si Si O O Si O Si Si O Si Si O O O O O O O O O O O Si O O Si Si O O Hf Hf O O O Hf Hf O O O O Hf Hf O Hf O Hf Hf O O O O O O O Hf Hf O O O O O O O O O Hf Hf O O O Hf Hf O O Hf O Hf O O O O Hf O Hf Hf O Hf Hf O O O O O Hf O Hf O O O Po O O O Ba O Ba O O O Po Po O O O O Ba Po Ba O", "tags": "00001100111011010101000000110000100001011011001110101111010001100100101011122122111212212221211121221111211112211212122221222111222112221212122111111111111111111111", "positions_angstrom": [[2.664, 7.051, 7.678], [5.564, 3.476, 8.15], [6.219, 0.589, 7.18], [2.446, 10.055, 9.09], [4.603, 3.978, 12.09], [8.226, 10.121, 10.449], [6.163, 3.412, 6.649], [1.375, 8.033, 5.646], [2.676, 9.224, 12.891], [6.734, 6.852, 10.375], [0.294, 10.201, 10.277], [8.824, 4.387, 7.467], [5.303, 5.457, 12.03], [5.979, 1.256, 12.506], [7.292, 1.156, 8.292], [0.352, 5.836, 11.8], [5.41, 6.345, 6.156], [4.13, 6.995, 10.086], [6.736, 7.254, 5.847], [9.953, 0.182, 12.6], [0.376, 8.959, 7.897], [8.032, 5.595, 8.147], [9.531, 3.603, 8.708], [0.558, 3.048, 8.73], [3.46, 4.846, 8.728], [6.916, 9.828, 6.445], [7.458, 5.252, 18.773], [6.166, 1.067, 10.891], [0.179, 8.973, 6.299], [4.008, 6.889, 5.462], [3.392, 2.081, 8.75], [5.607, 4.732, 5.832], [2.463, 4.056, 14.358], [7.649, 8.38, 6.637], [3.836, 6.4, 8.606], [9.908, 4.815, 6.327], [5.872, 1.86, 6.183], [9.578, 9.84, 11.297], [5.21, 6.528, 7.754], [1.203, 7.779, 10.083], [9.058, 2.059, 17.59], [7.77, 8.082, 8.248], [5.314, 6.901, 11.22], [9.319, 6.655, 9.867], [9.162, 8.438, 6.0], [3.307, 0.58, 8.128], [7.868, 6.808, 9.205], [9.758, 8.285, 11.777], [7.36, 7.166, 15.024], [0.934, 4.253, 6.221], [3.762, 4.354, 15.379], [4.21, 3.451, 9.014], [7.541, 1.052, 9.97], [9.869, 0.981, 18.523], [1.105, 9.2, 9.3], [4.214, 9.159, 13.299], [0.987, 2.714, 5.6], [4.469, 3.406, 10.594], [1.383, 4.032, 7.751], [1.86, 5.415, 5.588], [4.829, 0.07, 7.876], [0.838, 3.055, 10.331], [8.446, 2.22, 10.574], [2.594, 0.757, 6.673], [7.766, 3.491, 6.668], [2.172, 2.475, 14.54], [0.278, 0.039, 5.792], [2.464, 6.873, 6.058], [4.386, 8.824, 14.901], [0.528, 1.597, 7.981], [10.463, 7.085, 10.901], [1.073, 1.298, 6.451], [1.316, 5.123, 14.519], [2.408, 8.576, 18.83], [8.779, 5.356, 20.367], [2.571, 8.808, 24.118], [1.101, 8.81, 22.724], [7.734, 7.229, 20.32], [9.072, 8.819, 22.517], [2.573, 1.806, 24.117], [8.968, 8.913, 20.385], [10.226, 0.119, 20.92], [7.736, 10.45, 20.26], [1.426, 0.059, 24.538], [5.096, 7.004, 16.854], [2.572, 5.304, 24.115], [10.489, 3.557, 23.002], [2.483, 7.034, 20.742], [7.826, 5.309, 24.102], [3.87, 7.056, 24.487], [5.235, 7.058, 23.012], [3.635, 1.797, 20.343], [3.869, 0.057, 24.492], [6.56, 4.489, 16.099], [2.474, 3.532, 20.61], [9.946, 2.963, 13.025], [9.072, 1.808, 22.52], [4.821, 0.211, 12.994], [1.104, 5.306, 22.719], [5.233, 0.058, 23.014], [3.556, 5.284, 20.434], [10.385, 8.782, 18.915], [4.861, 0.082, 20.928], [4.867, 2.179, 18.797], [3.818, 8.812, 22.531], [8.294, 1.594, 16.246], [2.17, 5.316, 18.84], [4.895, 8.644, 18.66], [7.669, 3.564, 20.776], [6.347, 8.809, 22.718], [5.236, 3.557, 23.011], [0.993, 3.688, 19.1], [4.984, 3.562, 20.942], [6.35, 1.806, 22.725], [10.218, 3.472, 20.657], [10.491, 7.058, 23.0], [3.798, 8.88, 20.402], [9.122, 7.061, 24.47], [6.679, 0.056, 24.536], [7.824, 8.809, 24.103], [9.075, 5.31, 22.517], [6.243, 3.614, 19.316], [1.425, 3.558, 24.538], [9.121, 0.061, 24.48], [3.822, 1.805, 22.531], [2.422, 10.275, 17.002], [6.139, 6.997, 18.974], [10.245, 7.045, 20.905], [7.827, 1.807, 24.107], [10.487, 0.061, 23.004], [3.87, 3.553, 24.487], [3.389, 8.46, 16.97], [8.773, 1.61, 20.433], [6.35, 5.309, 22.717], [6.68, 3.561, 24.533], [1.428, 7.055, 24.533], [5.052, 7.113, 20.812], [9.12, 3.56, 24.473], [1.064, 7.056, 19.3], [3.821, 5.304, 22.531], [1.273, 10.443, 18.696], [1.103, 1.809, 22.722], [6.681, 7.06, 24.531], [10.166, 5.51, 18.88], [5.379, 5.772, 15.23], [1.901, 7.388, 16.557], [3.166, 4.106, 12.79], [7.683, 8.006, 17.741], [1.035, 7.544, 14.135], [10.126, 3.264, 17.439], [8.971, 5.445, 16.529], [7.267, 0.932, 13.456], [4.978, 5.263, 18.991], [5.105, 8.084, 12.32], [9.104, 1.061, 14.351], [7.1, 8.867, 16.018], [5.493, 2.802, 12.825], [1.995, 1.957, 18.65], [7.834, 2.375, 18.62], [8.884, 9.594, 15.097], [3.843, 1.89, 16.453], [9.594, 3.876, 11.348], [2.005, 1.273, 12.275], [2.462, 0.06, 20.301]]}, "structure_after_r2SCAN": {"cell_angstrom": [10.5, 10.5, 30.0], "elements": "O O Si O Si O Si O O O O Si O Si O O Si O O O O O O Si O O O O Si O O O Si Si Si O O Si O O Si O Si O O Si Si O O Si O Si Si O Si Si O O O O O O O O O O O Si O O Si Si O O Hf Hf O O O Hf Hf O O O O Hf Hf O Hf O Hf Hf O O O O O O O Hf Hf O O O O O O O O O Hf Hf O O O Hf Hf O O Hf O Hf O O O O Hf O Hf Hf O Hf Hf O O O O O Hf O Hf O O O Po O O O Ba O Ba O O O Po Po O O O O Ba Po Ba O", "tags": "00001100111011010101000000110000100001011011001110101111010001100100101011122122111212212221211121221111211112211212122221222111222112221212122111111111111111111111", "positions_angstrom": [[2.664, 7.051, 7.678], [5.564, 3.476, 8.15], [6.219, 0.589, 7.18], [2.446, 10.055, 9.09], [4.616, 4.028, 12.045], [8.216, 10.181, 10.507], [6.163, 3.412, 6.649], [1.375, 8.033, 5.646], [2.588, 9.073, 12.931], [6.726, 6.906, 10.328], [0.26, 10.224, 10.203], [8.824, 4.387, 7.467], [5.373, 5.469, 11.925], [5.792, 1.214, 12.388], [7.292, 1.156, 8.292], [0.341, 5.85, 11.822], [5.41, 6.345, 6.156], [4.109, 7.009, 10.068], [6.736, 7.254, 5.847], [10.054, 0.313, 12.519], [0.376, 8.959, 7.897], [8.032, 5.595, 8.147], [9.531, 3.603, 8.708], [0.558, 3.048, 8.73], [3.46, 4.846, 8.728], [6.916, 9.828, 6.445], [8.414, 5.295, 18.518], [6.103, 1.113, 10.782], [0.179, 8.973, 6.299], [4.008, 6.889, 5.462], [3.392, 2.081, 8.75], [5.607, 4.732, 5.832], [2.702, 4.185, 14.396], [7.649, 8.38, 6.637], [3.836, 6.4, 8.606], [9.908, 4.815, 6.327], [5.872, 1.86, 6.183], [9.61, 9.895, 11.28], [5.21, 6.528, 7.754], [1.19, 7.789, 10.084], [10.169, 2.088, 17.307], [7.77, 8.082, 8.248], [5.32, 6.936, 11.17], [9.308, 6.673, 9.922], [9.162, 8.438, 6.0], [3.307, 0.58, 8.128], [7.885, 6.812, 9.204], [9.785, 8.358, 11.796], [7.932, 6.76, 14.59], [0.934, 4.253, 6.221], [4.095, 4.519, 15.267], [4.21, 3.451, 9.014], [7.541, 1.111, 9.981], [10.83, 1.026, 18.317], [1.106, 9.204, 9.298], [4.16, 9.181, 13.173], [0.987, 2.714, 5.6], [4.44, 3.404, 10.583], [1.383, 4.032, 7.751], [1.86, 5.415, 5.588], [4.829, 0.07, 7.876], [0.89, 3.097, 10.314], [8.412, 2.283, 10.649], [2.594, 0.757, 6.673], [7.766, 3.491, 6.668], [2.462, 2.606, 14.559], [0.278, 0.039, 5.792], [2.464, 6.873, 6.058], [4.577, 8.992, 14.729], [0.528, 1.597, 7.981], [10.465, 7.13, 10.952], [1.073, 1.298, 6.451], [1.554, 5.254, 14.632], [3.313, 8.727, 18.667], [9.787, 5.359, 20.099], [3.613, 8.849, 23.818], [2.142, 8.852, 22.424], [8.742, 7.296, 19.995], [10.113, 8.86, 22.217], [3.614, 1.847, 23.817], [9.977, 8.952, 20.154], [11.295, 0.161, 20.579], [8.749, 10.513, 20.03], [2.467, 0.1, 24.238], [5.715, 6.923, 16.223], [3.614, 5.345, 23.815], [11.53, 3.598, 22.702], [3.482, 7.057, 20.376], [8.867, 5.35, 23.802], [4.912, 7.098, 24.187], [6.276, 7.099, 22.712], [4.642, 1.834, 20.089], [4.91, 0.098, 24.193], [6.954, 4.071, 16.164], [3.465, 3.585, 20.37], [10.176, 3.05, 13.051], [10.113, 1.849, 22.22], [4.49, 0.254, 12.636], [2.145, 5.348, 22.419], [6.274, 0.099, 22.714], [4.53, 5.329, 20.157], [11.272, 8.818, 18.616], [5.904, 0.096, 20.589], [5.813, 2.179, 18.459], [4.859, 8.853, 22.232], [9.617, 1.643, 15.847], [3.166, 5.324, 18.542], [5.766, 8.525, 18.212], [8.646, 3.546, 20.413], [7.389, 8.85, 22.418], [6.278, 3.598, 22.711], [2.002, 3.738, 18.88], [6.002, 3.582, 20.606], [7.391, 1.847, 22.425], [11.202, 3.548, 20.402], [11.532, 7.1, 22.7], [4.795, 8.933, 20.134], [10.164, 7.102, 24.17], [7.721, 0.097, 24.236], [8.866, 8.851, 23.803], [10.117, 5.351, 22.217], [7.187, 3.625, 18.932], [2.466, 3.599, 24.238], [10.162, 0.102, 24.18], [4.863, 1.846, 22.231], [3.114, 10.295, 16.771], [7.136, 6.991, 18.778], [11.242, 7.073, 20.585], [8.868, 1.848, 23.808], [11.528, 0.102, 22.705], [4.911, 3.595, 24.187], [4.078, 8.53, 16.766], [9.734, 1.683, 20.144], [7.391, 5.35, 22.417], [7.722, 3.603, 24.233], [2.469, 7.097, 24.233], [6.071, 7.191, 20.537], [10.162, 3.601, 24.173], [2.022, 7.078, 18.904], [4.863, 5.345, 22.231], [2.145, 10.487, 18.679], [2.145, 1.85, 22.422], [7.723, 7.101, 24.231], [11.116, 5.497, 18.583], [6.034, 5.333, 14.983], [2.532, 7.368, 16.708], [3.21, 4.263, 12.755], [8.373, 7.762, 17.178], [1.12, 7.772, 14.462], [11.265, 3.261, 17.2], [9.802, 5.214, 16.317], [6.87, 0.682, 13.439], [5.941, 5.321, 18.683], [5.097, 8.124, 12.234], [8.923, 1.033, 14.08], [7.389, 8.393, 15.599], [5.46, 2.807, 12.774], [2.976, 1.96, 18.48], [8.859, 2.47, 18.192], [9.025, 9.604, 14.745], [4.431, 1.967, 16.296], [9.714, 3.929, 11.4], [2.025, 1.41, 12.433], [3.473, 0.118, 20.179]]}, "run_times": ["melt and quench of 2 cells with the learned potential PET-MAD, 64 runs (164 atoms): 2,503 to 6,316 s each on 4 vCPUs (AMD EPYC, Intel Xeon).", "r²SCAN relaxation, 127 runs (164 atoms): 469 to 2,619 s each on 16 vCPUs (AMD EPYC, Intel Xeon).", "HSE06 single point, 4 runs (164 atoms): 750 to 1,124 s each on 16 vCPUs (AMD EPYC, Intel Xeon)."]}